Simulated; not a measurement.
{"formula": "Rb2BaOs2O7", "space_group": "I4/mmm", "property": "magnetic ordering temperature, exchange couplings and magnons", "method": {"name": "r²SCAN linear response, with a classical Monte Carlo", "program": "The DFT code and UppASD 6.0.2", "known_error": "On insulators it came within a fifth of the measured ordering temperature for 10 of 16 in our first test, but within a quarter for only 3 of 11 in a second, where it gave 0.5 to 5 times the measured one."}, "notes": ["The spins are turned slightly, with all the electrons free to relax, and the energy is mapped on E = −Σ J e·e over pairs of unit vectors, so a positive J favours parallel spins.", "The response is on a k-mesh of 100 points, with 252 empty bands and a smearing of 0.05 eV.", "Moments on 4d and 5d elements, here Os, often shrink when they're turned far, which this model leaves out. Of the insulators on which we first tested this response against measurement, only one had such spins.", "The Curie–Weiss temperature is much rougher than an ordering temperature, and can have the wrong sign where couplings compete.", "A coupling's neighbours are the number of such pairs that an atom of its first site has, on average.", "With the same couplings, quantum spins S would have mean-field and Curie–Weiss temperatures (S + 1)/S times as large as these classical ones.", "An element's sites are numbered as they come in the structure.", "The values leave out spin–orbit coupling.", "The remaining notes are on the crystal's structure and ground state.", "With spin–orbit coupling a gap in r²SCAN is usually too narrow, so it needn't be nearer the real one than the gap without.", "The magnetic orders were compared without spin–orbit coupling, which is strong on Os, and can change which is lowest.", "r²SCAN can choose the wrong magnetic order, or give one to a crystal that really has none."], "caution": "Some of these results are doubtful; see the notes after them.", "structure": {"cell": {"a": 3.948, "c": 22.432}, "sites": [["Rb", "4e", 0, 0, 0.1919], ["Ba", "2a", 0, 0, 0], ["Os", "4e", 0, 0, 0.4063], ["O", "2b", 0, 0, 0.5], ["O", "4e", 0, 0, 0.3235], ["O", "8g", 0, 0.5, 0.0892]], "relaxed_in": "r²SCAN", "starting_structure": "a calculated one from the Open Quantum Materials Database"}, "values": {"neel_temperature_K": 457, "mean_field_temperature_K": 771, "curie_weiss_temperature_K": -628, "model_keeps_the_order": true, "magnon_bandwidth_meV": 187, "fastest_magnon_speed_km_per_s": 69, "mean_spins_with_what_they_induce_μB": {"Os": 2.38}, "chief_couplings": [{"pair": "Os–Os", "distance_Å": 3.95, "neighbours": 4, "spins": "opposed", "J_meV": -36.6}, {"pair": "Os–Os", "distance_Å": 4.2, "neighbours": 1, "spins": "opposed", "J_meV": -25.3}, {"pair": "Os–Os", "distance_Å": 5.58, "neighbours": 4, "spins": "parallel", "J_meV": 4.4}, {"pair": "Os–Os", "distance_Å": 5.77, "neighbours": 4, "spins": "parallel", "J_meV": 2.5}, {"pair": "Os–Os", "distance_Å": 7.55, "neighbours": 4, "spins": "half opposed", "J_meV": 0.01}, {"pair": "Os–Os", "distance_Å": 7.9, "neighbours": 4, "spins": "parallel", "J_meV": -2.4}, {"pair": "Os–Os", "distance_Å": 8.83, "neighbours": 8, "spins": "opposed", "J_meV": -1.3}]}, "ground_state": {"method": "r²SCAN", "program": "dft", "energy_above_hull_meV_per_atom": 25, "magnetic_order": "antiferromagnetic"}, "notes_on_the_results": {"notes": ["In this calculation it is an insulator. The moment on O2 (0.30 μB) counts as induced, and not as a spin.", "All of one atom's couplings add up to: Os +199 meV. In such a sum each counts as positive where it favours this order. The model fades them out between 7 and 14 Å, and each sum is of the faded ones, though the chief couplings are given whole. In the model, parallel spins lie 181 meV per spin above this order, with the structure held.", "In the model this order is stable against every small turn, so no spiral, canting or other order lies lower.", "In one direction its order has next to no stiffness, since its layers or chains are hardly coupled or since couplings cancel, and a lone layer or chain of such spins never quite orders. So the Monte Carlo's figure is only an estimate: the temperature at which the order spreads across the finite sample that was simulated, or across one of its layers. Whether and where the real crystal orders would depend on its anisotropy and on quantum fluctuations, which are left out.", "The magnons are from linear spin-wave theory without anisotropy. The long waves' speed in the slowest direction couldn't be settled.", "The remaining notes are on the crystal's structure and ground state.", "Without a U, the gap in r²SCAN of a compound with moments on an open d shell can be several times too narrow."]}, "run_times": {"this_property": ["r²SCAN single point (24 atoms, 48 k-points, spin-polarised, light settings): 40 s on 4 vCPUs (Intel Xeon).", "r²SCAN single point with exchange couplings (24 atoms, 100 k-points, spin-polarised): 10 min on 16 vCPUs (Intel Xeon).", "UppASD, classical Heisenberg Monte Carlo temperature scan with the model's ground state and spin waves (4 spins and 274 couplings per cell, supercells of some thousands of spins): 37 s on 16 vCPUs (AMD EPYC).", "Together these used 2.9 vCPU-hours."]}}